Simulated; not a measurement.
{"formula": "PrAgPb", "space_group": "P6_3mc", "property": "Bader charges", "method": {"name": "r²SCAN, with Bader's analysis of the density", "program": "our DFT code", "known_error": "In our tests on ten compounds of lanthanides with 4f in the core, our DFT code's charge on the lanthanide was 0.03 to 0.08 e higher than VASP's, and no other element's differed by more."}, "notes": ["A Bader charge is not an oxidation state: in a salt it's usually smaller, and in an alloy it also counts how the atoms share the space.", "Our own script averages the atoms' charges, and gives any maximum of the density on a bond between two like atoms of a non-metal or metalloid to those atoms.", "Electrons between the atoms, as in an electride, count as an atom's unless the density has a maximum there.", "The values leave out spin–orbit coupling.", "The remaining notes are on the crystal's structure and ground state.", "Pr is calculated as trivalent, with its 4f electrons held in the core, so their moment and levels are left out. Its PAW file is pslibrary's, regenerated with an added f projector that was set by agreement with VASP.", "The ground state's values with spin–orbit coupling are our DFT code's without it, plus the changes that VASP finds in r²SCAN, since our DFT code can't add it with our PAW files that hold 4f electrons in the core."], "caution": "The crystal's structure or ground state is in some doubt; see the notes after the results.", "values": {"mean_charges_e": {"Pr": 1.48, "Ag": -0.63, "Pb": -0.85}, "mean_basin_volumes_Å3": {"Pr": 23.0, "Ag": 24.7, "Pb": 32.5}}, "structure": {"cell": {"a": 4.874, "c": 7.8}, "sites": [["Pr", "2a", 0, 0, 0], ["Ag", "2b", "1/3", "2/3", 0.1923], ["Pb", "2b", "1/3", "2/3", 0.7813]], "relaxed_in": "r²SCAN", "starting_structure": "a calculated one from the Materials Project"}, "ground_state": {"method": "r²SCAN", "program": "our DFT code", "energy_above_hull_meV_per_atom": 0, "magnetic_order_without_4f_moments": "none"}, "notes_on_the_results": {"notes": ["The remaining notes are on the crystal's structure and ground state.", "Learned potentials relaxed some other structures of this formula and put them higher, and DFT didn't calculate them, so one may still be lower."]}, "run_times": {"this_property": ["Our DFT code, r²SCAN single point with Bader charges (6 atoms, 700 k-points): 20 s on 4 vCPUs (AMD EPYC)."]}}